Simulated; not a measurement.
{"formula": "Ir3Si5", "space_group": "P2_1/c", "property": "band gap under pressure", "method": {"name": "r²SCAN, from cells of slightly less and more volume with the shape and atoms relaxed, at 0 K", "program": "dft", "known_error": "In our tests of r²SCAN on nine mostly stiff crystals without moments, the gap's dE/d ln V was on average 1.0 eV from the measured one and its dE/dP 7 meV per GPa, though a soft crystal's error per GPa can be many times that."}, "notes": ["The slopes leave out spin–orbit coupling, which can change them.", "The remaining notes are on the crystal's structure and ground state.", "In an intermetallic compound, boride, carbide or silicide of a transition metal, the gap in r²SCAN can be too wide as well as too narrow."], "structure": {"cell": {"a": 6.427, "b": 14.223, "c": 11.563, "beta": 116.51}, "sites": [["Ir", "4e", 0.0491, 0.2475, 0.2557], ["Ir", "4e", 0.0801, 0.5432, 0.2725], ["Ir", "4e", 0.2332, 0.6642, 0.9941], ["Ir", "4e", 0.236, 0.6662, 0.6329], ["Ir", "4e", 0.4283, 0.0983, 0.1111], ["Ir", "4e", 0.4324, 0.0933, 0.6033], ["Si", "4e", 0.0482, 0.1495, 0.0912], ["Si", "4e", 0.0732, 0.1573, 0.4316], ["Si", "4e", 0.1339, 0.1094, 0.6716], ["Si", "4e", 0.1387, 0.1133, 0.8912], ["Si", "4e", 0.2569, 0.5105, 0.924], ["Si", "4e", 0.2587, 0.5123, 0.7052], ["Si", "4e", 0.328, 0.5566, 0.165], ["Si", "4e", 0.3507, 0.5627, 0.5086], ["Si", "4e", 0.3827, 0.7482, 0.8562], ["Si", "4e", 0.4473, 0.2197, 0.3066]], "relaxed_in": "r²SCAN", "starting_structure": "a calculated one from the Materials Project"}, "values": {"gap_slope_with_pressure_meV_per_GPa": 15.1, "gap_slope_with_log_volume_eV": -3.06, "least_direct_gap_slope_with_log_volume_eV": -3.01, "hydrostatic_bulk_modulus_GPa": 202}, "ground_state": {"method": "r²SCAN", "program": "dft", "energy_above_hull_meV_per_atom": 0, "band_gap_eV": 1.09, "band_gap_with_spin_orbit_eV": 1.03, "magnetic_order": "none"}, "notes_on_the_results": {"notes": ["With 2% less and more volume (steps of 0.02 in ln V), and the shape and atoms relaxed, the pressure changes by +4.25 and −3.85 GPa, which is a bulk modulus of 202 GPa. Each 1% of volume changes a by 0.35%, b by 0.36% and c by 0.27%, and the angles too.", "The r²SCAN gap changes by +60 meV when squeezed and by −62 meV when stretched, so dE/d ln V is −3.06 eV and dE/dP is 15.1 meV per GPa.", "The least direct gap changes by +59 meV when squeezed and by −61 meV when stretched, so its dE/d ln V is −3.01 eV and its dE/dP is 14.9 meV per GPa."]}, "run_times": {"this_property": ["r²SCAN relaxation in a fixed cell, 7 runs (64 atoms, 48 k-points): from 90 s (3 steps) to 2.6 min (5 steps) on 16 vCPUs (AMD EPYC), summing to 14 min.", "r²SCAN single point with band energies, 3 runs (64 atoms, 12 k-points, bands at 26 k-points): 37 to 54 s each on 16 vCPUs (AMD EPYC), summing to 2.2 min.", "Together these used 4.3 vCPU-hours."]}}